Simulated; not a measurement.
{"material": "amorphous SiO₂/largely crystalline HfO₂ with an oxide layer of 75% Nb and 25% Mo", "family": "dipole layers between amorphous silica and largely crystalline hafnia", "design": {"dopant": "Mo", "codopant": "Nb", "share": 75}, "added_cations_1e14_per_cm2": {"Mo": 1.81, "Nb": 5.44}, "method": "Learned potentials made this structure. NEP89 quenched the two films, and PET-MAD relaxed them, and then, with every mass set to 25 u, melted the middle of the stack at 5000 K, held it at 3200 K for 4.5 ps, cooled it to 1400 K in 9 ps and then to 100 K, and relaxed it. r²SCAN at 500 eV (PAW, Γ point, dipole correction) then relaxed it for up to 12 steps, towards 0.12 eV/Å. Atoms tagged 0 stayed where the potentials put them, and those tagged 2 moved as one body. The undoped stacks' and crystalline oxides' values were calculated beforehand in the DFT code, with the same PAW files. A threshold shift is the vacuum step of a blank, which is the same stack with a layer of HfO₂, less this stack's.", "check_against_measurements": "This method missed its check: for six elements, differences between mean shifts were 0.32 V off, where 0.25 was allowed and predicting no change gives 0.44. That supports a large change's direction, and not its size. The other quantities are unchecked. No measured shift was compared for Mo. No measured shift was compared for Nb.", "limits": "There is no silicon channel, gate metal or fixed charge, and the layer was put at the interface by hand. The potentials have no explicit long-range electrostatics. PET-MAD's energies favour large dipoles more than r²SCAN's do, so it probably exaggerates differences between layers. The slab's free faces can set its gap. The melt's height is fixed by an assumed volume for each oxide, which the added thickness mostly repeats.", "note": "This is one small glass. Its step scatters from glass to glass by 0.6 to 1.2 V, depending on the layer, so only the mean of many is a prediction. A state's shares are as the DFT code divides it among the atoms, and another division would give other shares.", "zero_of_the_shifts": "The blank only adds HfO₂ to HfO₂, which should shift nothing, yet its vacuum step lies 0.26 ± 0.05 V from that of the stack with no layer, for an unknown cause. So the zero of these shifts is unsure by about that much, and those from the blank were mostly more negative than the measured ones. This layer's mean shift is negative from the blank and positive from the stack with no layer, so the calculation doesn't show which way it moves a threshold.", "threshold_shift_of_all_cells_V": {"mean": -0.178, "standard_error": 0.065, "cells": 124, "mean_from_the_stack_with_no_layer": 0.084}, "r2SCAN": {"vacuum_step_hafnia_less_silica_eV": -1.588, "slab_gap_eV": 2.631, "highest_filled_state_shares": {"Si": 0.0, "O": 0.96, "Hf": 0.04, "Mo": 0.0, "Nb": 0.0}, "lowest_empty_state_shares": {"Si": 0.02, "O": 0.37, "Hf": 0.02, "Mo": 0.58, "Nb": 0.0}, "threshold_shift_V": 0.08, "largest_force_left_eV_per_angstrom": 0.101, "dopants": {"Mo": {"effective_coordination_number": 4.25, "oxygen_bond_angstrom": 1.8, "share_of_its_oxygens_on_Si": 0.44, "share_of_its_oxygens_on_Hf": 0.33}, "Nb": {"effective_coordination_number": 4.58, "oxygen_bond_angstrom": 1.915, "share_of_its_oxygens_on_Si": 0.15, "share_of_its_oxygens_on_Hf": 0.73}}, "Si_O_Si_bridges": 40, "oxygens_on_one_Si": 16, "O_O_bonds": 0}, "structure_from_the_learned_potentials": {"cell_angstrom": [10.5, 10.5, 30.0], "elements": "Si O O O O O O Si O Si O O Si O Si Si O O O O O O O Si O Si Si Si O Si O O Si O Si O O O Si Si O O O O O O Si Si O O O O O O Si Si O O O O O Si Si O O O O Si O Si O Si O Hf Hf O Hf Hf Hf O O Hf Hf O O Hf Hf O Hf O O O O O O O Hf O Hf Hf O O O Hf O O O O O O Hf O O Hf O O O Hf O O O Hf O O O Hf O Hf O O O O O O O Hf Hf O Hf Hf O O O O Mo O O O O Nb O O Mo O O O Nb O Nb O O O O O O O Nb O Nb Nb O O O", "tags": "00010101010100010110011010101001110000010110100111100011001011001011111012222121222122121121212221111221221122111111122222211221112121211221211111111111111111111111111111111", "positions_angstrom": [[4.192, 7.309, 6.217], [10.113, 2.678, 6.893], [5.676, 0.878, 5.095], [4.609, 3.874, 17.11], [7.445, 2.252, 6.601], [3.147, 8.377, 11.844], [2.158, 2.069, 6.372], [4.596, 8.98, 11.508], [2.629, 6.923, 5.99], [0.748, 1.736, 16.221], [1.363, 6.406, 8.318], [2.338, 6.092, 10.822], [7.486, 5.762, 8.552], [6.693, 7.176, 8.438], [5.198, 10.013, 5.914], [8.065, 0.378, 9.644], [8.448, 8.192, 6.351], [7.743, 5.364, 10.09], [10.29, 5.895, 10.412], [10.499, 6.681, 5.95], [5.989, 3.708, 5.227], [2.621, 2.135, 11.071], [1.089, 8.243, 10.188], [3.377, 1.341, 7.167], [6.789, 0.406, 12.859], [1.363, 6.176, 6.69], [8.213, 1.743, 15.717], [5.959, 2.256, 5.977], [4.467, 6.088, 12.677], [1.162, 3.162, 7.053], [6.44, 9.789, 6.935], [8.802, 4.86, 12.405], [1.134, 6.631, 9.891], [8.968, 0.095, 10.956], [8.837, 1.728, 7.198], [5.156, 6.067, 5.858], [8.263, 9.516, 8.754], [6.666, 4.734, 7.597], [5.213, 7.354, 9.055], [2.024, 3.949, 14.402], [4.788, 8.552, 5.311], [3.93, 4.159, 11.056], [4.82, 6.113, 9.956], [4.737, 2.256, 7.077], [6.633, 0.844, 10.234], [1.644, 3.34, 8.609], [6.424, 5.077, 6.003], [5.86, 0.943, 11.669], [5.227, 2.352, 12.116], [4.263, 0.091, 14.634], [1.758, 0.469, 16.02], [8.926, 6.031, 7.868], [8.643, 1.626, 8.805], [3.774, 10.405, 6.583], [3.714, 2.907, 11.986], [8.855, 5.933, 11.143], [4.245, 7.67, 7.815], [7.83, 5.786, 5.503], [5.156, 8.625, 10.04], [1.404, 4.589, 6.367], [0.499, 1.358, 10.041], [1.576, 8.672, 11.687], [8.938, 6.659, 6.358], [8.978, 0.225, 6.586], [7.417, 8.091, 14.286], [2.813, 1.052, 8.665], [10.368, 2.414, 12.469], [1.918, 2.026, 9.613], [8.54, 2.644, 14.394], [3.868, 5.724, 11.212], [8.515, 7.35, 11.805], [8.029, 9.513, 7.143], [6.054, 9.216, 19.203], [9.615, 1.389, 24.478], [4.367, 9.222, 23.377], [0.868, 7.783, 24.902], [6.116, 1.387, 24.479], [9.267, 8.433, 13.332], [9.615, 6.638, 24.477], [7.74, 4.451, 21.154], [2.617, 8.105, 23.085], [7.865, 9.225, 23.38], [2.616, 6.635, 24.474], [1.278, 6.816, 21.171], [0.863, 5.342, 24.844], [0.866, 3.972, 23.376], [5.836, 5.437, 20.842], [7.861, 5.345, 24.851], [2.507, 0.065, 20.777], [0.821, 9.41, 21.262], [7.867, 2.537, 24.904], [9.679, 1.331, 16.302], [6.116, 2.858, 23.089], [2.896, 4.155, 19.106], [7.867, 7.786, 24.905], [4.365, 7.783, 24.903], [7.864, 3.975, 23.378], [2.301, 8.347, 15.26], [3.224, 5.337, 17.425], [9.489, 0.202, 20.812], [7.817, 9.323, 21.2], [2.616, 2.855, 23.084], [4.364, 2.534, 24.903], [4.266, 8.197, 19.07], [7.861, 0.096, 24.853], [9.604, 0.136, 22.893], [4.611, 6.671, 17.763], [6.291, 5.418, 15.48], [0.868, 2.534, 24.902], [2.611, 0.131, 22.892], [0.741, 7.916, 19.578], [4.761, 1.725, 21.22], [2.263, 6.524, 18.932], [6.182, 9.817, 14.399], [6.94, 6.673, 19.82], [4.295, 9.571, 21.093], [9.679, 9.383, 19.247], [0.866, 9.222, 23.376], [9.615, 8.11, 23.089], [6.111, 0.134, 22.893], [0.863, 0.092, 24.846], [4.366, 3.972, 23.376], [2.612, 5.381, 22.891], [8.007, 7.941, 17.312], [2.876, 1.605, 19.465], [6.116, 6.635, 24.478], [6.11, 5.384, 22.891], [6.163, 0.283, 20.667], [4.251, 6.745, 20.635], [1.31, 4.111, 21.149], [4.366, 0.092, 24.848], [9.916, 7.958, 15.159], [6.117, 8.108, 23.089], [4.222, 4.217, 21.249], [9.604, 5.385, 22.892], [1.187, 2.901, 19.457], [7.879, 8.329, 19.285], [9.616, 2.859, 23.089], [2.616, 1.386, 24.476], [5.691, 6.907, 14.059], [4.366, 5.341, 24.847], [4.933, 8.219, 15.197], [8.023, 5.292, 17.818], [0.623, 1.355, 20.555], [3.156, 9.7, 15.778], [5.91, 4.182, 19.21], [5.6, 8.504, 12.67], [5.628, 1.418, 18.923], [2.413, 9.117, 19.34], [9.666, 4.085, 13.847], [0.932, 2.798, 14.965], [7.349, 2.824, 16.643], [10.429, 0.822, 11.815], [2.541, 4.881, 15.606], [9.93, 3.939, 19.279], [9.418, 6.835, 19.947], [4.552, 2.673, 19.645], [3.902, 9.432, 17.359], [9.291, 6.883, 16.476], [4.502, 0.073, 11.52], [1.466, 10.311, 11.918], [9.747, 10.387, 13.266], [0.148, 7.052, 17.655], [1.116, 2.562, 17.525], [7.902, 1.291, 20.504], [9.305, 5.23, 15.271], [6.411, 4.388, 17.012], [3.139, 3.223, 13.484], [2.537, 5.555, 20.752], [8.645, 5.153, 19.656], [7.315, 0.434, 15.58], [0.61, 7.968, 12.737], [0.933, 4.739, 13.49]]}, "structure_after_r2SCAN": {"cell_angstrom": [10.5, 10.5, 30.0], "elements": "Si O O O O O O Si O Si O O Si O Si Si O O O O O O O Si O Si Si Si O Si O O Si O Si O O O Si Si O O O O O O Si Si O O O O O O Si Si O O O O O Si Si O O O O Si O Si O Si O Hf Hf O Hf Hf Hf O O Hf Hf O O Hf Hf O Hf O O O O O O O Hf O Hf Hf O O O Hf O O O O O O Hf O O Hf O O O Hf O O O Hf O O O Hf O Hf O O O O O O O Hf Hf O Hf Hf O O O O Mo O O O O Nb O O Mo O O O Nb O Nb O O O O O O O Nb O Nb Nb O O O", "tags": "00010101010100010110011010101001110000010110100111100011001011001011111012222121222122121121212221111221221122111111122222211221112121211221211111111111111111111111111111111", "positions_angstrom": [[4.192, 7.309, 6.217], [10.113, 2.678, 6.893], [5.676, 0.878, 5.095], [4.628, 3.361, 16.999], [7.445, 2.252, 6.601], [3.237, 8.189, 11.762], [2.158, 2.069, 6.372], [4.682, 8.856, 11.544], [2.629, 6.923, 5.99], [1.002, 1.705, 16.24], [1.363, 6.406, 8.318], [2.348, 5.857, 10.824], [7.486, 5.762, 8.552], [6.693, 7.176, 8.438], [5.198, 10.013, 5.914], [8.08, 0.368, 9.648], [8.448, 8.192, 6.351], [7.733, 5.319, 10.08], [10.327, 5.639, 10.368], [10.499, 6.681, 5.95], [5.989, 3.708, 5.227], [2.673, 2.14, 11.039], [1.069, 8.04, 10.269], [3.377, 1.341, 7.167], [6.867, 0.275, 12.911], [1.363, 6.176, 6.69], [8.465, 1.443, 15.717], [5.959, 2.256, 5.977], [4.476, 5.96, 12.707], [1.162, 3.162, 7.053], [6.44, 9.789, 6.935], [8.811, 4.558, 12.314], [1.15, 6.448, 9.907], [9.003, 0.056, 10.936], [8.837, 1.728, 7.198], [5.156, 6.067, 5.858], [8.263, 9.516, 8.754], [6.666, 4.734, 7.597], [5.213, 7.354, 9.055], [2.088, 3.834, 14.307], [4.788, 8.552, 5.311], [4.168, 4.08, 10.996], [4.797, 6.137, 9.965], [4.737, 2.256, 7.077], [6.654, 0.772, 10.284], [1.644, 3.34, 8.609], [6.424, 5.077, 6.003], [5.919, 0.82, 11.738], [5.302, 2.238, 12.15], [4.598, 0.056, 14.911], [2.033, 0.444, 16.184], [8.926, 6.031, 7.868], [8.643, 1.626, 8.805], [3.774, 10.405, 6.583], [3.828, 2.85, 11.924], [8.91, 5.718, 11.13], [4.245, 7.67, 7.815], [7.83, 5.786, 5.503], [5.242, 8.621, 10.052], [1.404, 4.589, 6.367], [0.548, 1.268, 10.021], [1.663, 8.496, 11.71], [8.938, 6.659, 6.358], [8.978, 0.225, 6.586], [7.498, 7.809, 14.278], [2.813, 1.052, 8.665], [10.524, 2.238, 12.456], [1.925, 2.019, 9.606], [8.743, 2.3, 14.36], [3.912, 5.627, 11.215], [8.701, 7.122, 11.871], [8.029, 9.513, 7.143], [6.163, 8.645, 19.199], [9.693, 0.726, 24.48], [4.445, 8.559, 23.379], [0.946, 7.12, 24.903], [6.194, 0.724, 24.48], [9.419, 8.203, 13.398], [9.693, 5.975, 24.479], [7.776, 3.81, 21.127], [2.695, 7.443, 23.086], [7.942, 8.562, 23.382], [2.694, 5.972, 24.476], [1.342, 6.197, 21.249], [0.94, 4.68, 24.845], [0.944, 3.309, 23.377], [5.894, 4.806, 20.834], [7.939, 4.682, 24.852], [2.574, -0.584, 20.753], [0.9, 8.788, 21.274], [7.945, 1.874, 24.906], [9.937, 1.278, 16.437], [6.194, 2.195, 23.091], [3.087, 3.497, 19.224], [7.945, 7.124, 24.906], [4.443, 7.121, 24.905], [7.942, 3.312, 23.38], [2.453, 8.454, 15.08], [3.118, 4.653, 17.445], [9.576, -0.433, 20.821], [7.888, 8.682, 21.207], [2.694, 2.192, 23.085], [4.442, 1.871, 24.904], [4.374, 7.668, 19.046], [7.939, -0.567, 24.855], [9.682, -0.527, 22.895], [4.402, 6.117, 17.777], [6.289, 5.119, 15.499], [0.946, 1.871, 24.904], [2.689, -0.532, 22.894], [0.768, 7.233, 19.614], [4.752, 1.036, 21.249], [2.018, 5.634, 18.981], [6.376, 9.61, 14.434], [6.958, 6.056, 19.802], [4.369, 8.908, 21.061], [9.741, 8.718, 19.289], [0.944, 8.559, 23.378], [9.692, 7.447, 23.091], [6.189, -0.528, 22.894], [0.94, -0.57, 24.847], [4.444, 3.31, 23.378], [2.69, 4.718, 22.893], [7.991, 7.413, 17.316], [2.931, 0.965, 19.404], [6.194, 5.972, 24.479], [6.188, 4.721, 22.893], [6.243, -0.329, 20.683], [4.255, 6.077, 20.547], [1.362, 3.428, 21.15], [4.444, -0.57, 24.85], [10.001, 7.662, 15.214], [6.195, 7.445, 23.091], [4.338, 3.552, 21.289], [9.681, 4.722, 22.894], [1.279, 2.344, 19.459], [7.946, 7.687, 19.311], [9.693, 2.196, 23.091], [2.694, 0.723, 24.477], [5.722, 6.714, 14.122], [4.443, 4.679, 24.849], [5.048, 8.08, 15.262], [8.041, 4.734, 17.792], [0.693, 0.696, 20.42], [3.379, 9.602, 15.877], [5.936, 3.597, 19.168], [5.657, 8.344, 12.719], [5.734, 0.837, 18.962], [2.474, 8.39, 19.366], [9.733, 3.801, 13.739], [1.078, 2.622, 14.879], [7.394, 2.417, 16.522], [10.512, 0.649, 11.774], [2.599, 4.72, 15.534], [9.922, 3.193, 19.263], [9.472, 6.122, 19.929], [4.603, 2.049, 19.692], [3.953, 9.048, 17.464], [9.326, 6.488, 16.423], [4.555, -0.054, 11.662], [1.557, 10.14, 11.851], [9.848, 10.16, 13.207], [0.161, 6.574, 17.619], [1.456, 2.698, 17.433], [7.981, 0.666, 20.588], [9.317, 4.893, 15.197], [6.401, 3.948, 16.933], [3.237, 3.178, 13.402], [2.597, 4.933, 20.782], [8.671, 4.463, 19.597], [7.752, 0.023, 15.55], [0.776, 7.814, 12.838], [0.954, 4.593, 13.427]]}, "run_times": ["melt and quench of 2 cells with the learned potential PET-MAD, 64 runs (173 atoms): 2,499 to 8,274 s each on 4 vCPUs (AMD EPYC, Intel Xeon).", "r²SCAN relaxation, 127 runs (173 atoms): 129 to 1,338 s each on 16 vCPUs (AMD EPYC, Intel Xeon).", "HSE06 single point, 4 runs (173 atoms): 445 to 1,099 s each on 16 vCPUs (AMD EPYC, Intel Xeon)."]}